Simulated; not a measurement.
{"formula": "ScSb3Te6", "space_group": "R-3m", "property": "point defect", "of": {"defect": "Sb vacancy"}, "method": {"name": "r²SCAN+rVV10 supercell at one k-point, searched from several starting structures in PBEsol, corrected for its size, and set against HSE06's band edges, with the energies of the states that are stable or nearly so from a larger supercell of 120 atoms", "program": "VASP 6.6.1, with our DFT code for the band edges and the permittivity, and pydefect 0.10.1 for the correction", "known_error": "This sort of defect wasn't checked systematically, but donors' levels deeper than 0.1 eV were 0.4 eV from measured ones on average, and anion vacancies' 0.6 eV; formation energies were 0.5 eV off for Schottky and Frenkel pairs, nearly all in halides, and a like calculation of neutral oxygen vacancies was 0.8 eV off; those tests had no larger supercell."}, "notes": ["Charges from +3 to −3 were calculated, in a supercell of 60 atoms whose images lie 11.5 Å apart. There, at one mean-value k-point, away from Γ, VASP relaxed 59 defect structures with PBEsol, and then, with r²SCAN+rVV10, the best at each charge that the defect held. A relaxation stops, often at its first step in the second functional, once it is predicted to gain under 4 meV more in the first or 8 meV in the second, and that gain is counted. One that runs out of steps may have up to 50 meV left. The size correction (after Kumagai and Oba) uses a static permittivity of 17 to 76 by axis.", "At a charge of −1 or above, the vacancy's holes can bond the anions around it in many ways. So further starting structures brought those anions together, or moved one towards the empty site. The most promising new structures, if any, were also relaxed in r²SCAN+rVV10, and count where it finds them clearly lower. A still lower one isn't ruled out.", "The remaining notes are on the crystal's structure and ground state.", "Without spin–orbit coupling, a narrow gap in r²SCAN+rVV10 of a compound of Sb, Te, Hg or Tl can be too wide as well as too narrow."], "caution": "Some of these results are doubtful; see the notes after them.", "values": {"host_band_gap_eV": 0.98, "stable_charges": [1, -3], "transition_levels": [{"charges": "+1/-3", "above_valence_band_eV": 0.36, "below_conduction_band_eV": 0.62}], "formation_energy_with_fermi_level_at_valence_band_top_eV": {"+3": 0.65, "+2": 0.76, "+1": 0.63, "0": 1.54, "-1": 1.76, "-3": 2.07}, "formation_energy_with_fermi_level_in_mid_gap_eV": 0.6, "growth_for_these_energies": {"favours_the_defect": "most", "chemical_potentials_from_elements_at_0_K_eV": {"Sb": -0.32}, "in_equilibrium_with": ["the phases into which the crystal would decompose, in its place", "elemental Te", "solid Sb₂Te₃ from the Materials Project"]}, "opposite_growth": {"chemical_potentials_from_elements_at_0_K_eV": {"Sb": -0.02}, "in_equilibrium_with": ["the phases into which the crystal would decompose, in its place", "solid Sb₂Te₃ from the Materials Project", "solid Sb₈Te₉"], "adds_to_formation_energy_eV": 0.3}}, "structure": {"cell": {"a": 8.486, "c": 31.159}, "sites": [["Sc", "6c", 0, 0, 0.3897], ["Sb", "18h", 0.166, 0.834, 0.9348], ["Te", "3a", 0, 0, 0], ["Te", "6c", 0, 0, 0.2133], ["Te", "9e", 0.5, 0, 0], ["Te", "18h", 0.1575, 0.8425, 0.5524]], "relaxed_in": "r²SCAN+rVV10", "starting_structure": "an ordered model of a disordered alloy, made by putting other elements into a structure from the Materials Project or the Crystallography Open Database and relaxing it with the learned potential PET-OMat"}, "ground_state": {"method": "r²SCAN+rVV10", "program": "our DFT code", "energy_above_hull_meV_per_atom": 8, "magnetic_order": "none"}, "notes_on_the_results": {"notes": ["Aligned by the mean electrostatic potential, HSE06's valence-band top lies 0.12 eV below r²SCAN+rVV10's, and its conduction-band bottom 0.17 eV above r²SCAN+rVV10's, whose gap is 0.69 eV with the supercell's settings. These values leave out spin–orbit coupling, which narrows the ground state's gap by 0.08 eV. Unless it is said below, a deep level stays put while those edges move, so its depth changes by that edge's shift.", "With r²SCAN+rVV10, VASP also relaxed the states that are stable or nearly so in a larger supercell, of 120 atoms whose images lie 16.6 Å apart, and corrected them likewise. That changed their energies by +0.11 eV at +3, +0.02 eV at +2, −0.06 eV at +1, −0.11 eV at 0, −0.03 eV at −1 and +0.11 eV at −3. The results include those changes, while the structures and any other state's energy are the first cell's. Counting from the valence-band top, the first cell alone gave (+3/+1) at 0.07 eV; (+1/−3) at 0.32 eV. A still larger cell might move the formation energy by up to as much again, either way.", "The level (+1/−3) takes more than one electron at once (negative U), and there the charge 0 lies 0.55 eV higher, −1 lies 0.41 eV higher and −2 lies 0.33 eV higher by a hydrogen-like estimate.", "At a charge of −3, its 6 nearest Te (at first 2.94 to 3.19 Å away) move about 0.05 Å inwards. At a charge of +1, one Te atom nearby moves 2.7 Å, into the empty site, and then has 4 Te at 2.87 to 3.29 Å.", "At a charge of +3 it or the atoms near it can rearrange, but the best such structure that was found misses being stable by 0.02 eV where it comes nearest: one Te atom nearby moves 3.3 Å, into the empty site, and then has 5 Te at 2.85 to 3.26 Å.", "These energies put the crystal 8 meV per atom above its competing phases of other formulas, which is within the functional's error, so it is taken as level with them, which narrows the chemical potentials' range or fixes them.", "With the Fermi level less than 0.29 eV below the conduction-band bottom its energy is below zero, so it would form until it had pushed the Fermi level back.", "At a charge of +2, where it isn't stable, the last carriers may be the band's own, which only so small a cell holds near the defect. At a charge of +1 it has in effect become Te on Sb's site beside a vacancy of Te. No barrier to that change was calculated, so a plain vacancy may persist, with other levels. Only the nearest neighbours are listed, so longer bonds may be left out."]}, "run_times": {"this_property": ["Our DFT code, r²SCAN single point (20 atoms, 16 k-points): 10 s on 4 vCPUs (AMD EPYC).", "Our DFT code, r²SCAN single point (20 atoms, 108 k-points): 12 s on 16 vCPUs (AMD EPYC).", "Our DFT code, r²SCAN single point with band energies, 2 runs (20 atoms, 49 k-points): 12 s (bands at 19 k-points) and 15 s (bands at 39 k-points) on 16 vCPUs (AMD EPYC).", "Our DFT code, r²SCAN single point with band energies (20 atoms, 36 k-points, bands at 4 k-points): 14 s on 4 vCPUs (AMD EPYC).", "Our DFT code, HSE06 single point with band energies (20 atoms, 25 k-points, bands at 4 k-points): 2.4 min on 32 vCPUs (AMD EPYC).", "Our DFT code, r²SCAN DFPT Γ-point phonons, permittivity and Born charges with their ground state (20 atoms, 49 k-points, 196-point k-mesh for the density and further k-points of its own for the field's response): 9.3 min on 16 vCPUs (AMD EPYC).", "pydefect, finite-size charge corrections, 68 runs: 2 to 4 s each on 4 vCPUs, summing to 2.9 min.", "Its runs, timed or not, include those on the perfect crystal, and any on an element, but not those behind its hull of competing phases."]}}